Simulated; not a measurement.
{"series": "A molecule breaks one of a surface atom's bonds (the proton's relay: H₂O; the surface: Si(100)-(2×1), with one NH₂ and one H on each dimer, and every NH₂ on the same side of the row; the site: 1; the bond: to *Si (a back bond); the atom's end groups: (NH₂); the atom's bonds to the solid: 3)", "what_changes": "the etchant", "about": "These values are gathered from the members' own records, and the series may have further members that aren't given here. A pair of members is compared in the methods that have both. The methods disagree on it if two put it in opposite orders, each by more than any stated margin, and it's otherwise too close to tell if one is within that margin. Signs are counted likewise. A percentage is null where the mean size is within the margin. Agreement between methods doesn't show that they're right.", "quantities": [{"quantity": "the barrier from the lowest earlier minimum on the surface to the saddle, in eV", "methods_and_checks": ["Plane-wave PAW DFT on slabs in VASP 6.6.1, with no zero-point terms. A learned potential proposed the structures, r²SCAN+rVV10 converged them, and any other method is a single point on those. Where 17 saddles from the same search were set against experiments, mostly for small molecules on silicon and metals, r²SCAN+rVV10's energy from the gas was off by 0.38 eV on average (70% of their mean size), and too low in 16. Against seven measured activation energies of eliminations from silanes, halodisilanes and germanes in the gas, r²SCAN+rVV10 with zero-point terms was off by 0.18 eV on average (8%), and missed our mark on the changes between like reactions (0.28 eV off, or about 100% of their mean size). On those molecules ωB97M-V (7%) and CCSD(T) (5%) met our marks. The highest step of one atom's removal didn't predict the measured activation energies of eight whole etches of Si and SiO₂, and missed our mark. Three of those, all by halogens or their atoms, had a stage for which no path to a stable product was found, and the other five were off by 0.8 eV on average (about 80%). These checks, and any counts of repeated searches, are from calculations in our DFT code, another code. The quickest 26 of 28 steps that were searched afresh in both codes had the same sort of outcome, though in one a search found only a part of the path. Their r²SCAN+rVV10 barriers and other energies differed by a mean 0.018 eV (under 2%), and by at most 0.05 eV but for two reaction energies (0.13 and 0.28 eV), whose searches probably found different products. The other 2 weren't compared. RPBE has no dispersion term, so can put a state that dispersion binds, as it does a large adsorbed molecule, far too high. The methods' agreement is therefore also counted without it. A value “on a cluster” is a hybrid's on the slab, corrected to the named method on a cluster that is cut from it, and so isn't independent of that hybrid's."], "members": [{"member": "HF", "r²SCAN+rVV10": 2.08, "HSE06-D3(BJ)": 2.35, "rev-vdW-DF2": 1.97, "RPBE": 2.28, "ωB97M-V on a cluster": 2.37}, {"member": "H₂O", "r²SCAN+rVV10": 1.84, "HSE06-D3(BJ)": 1.95, "rev-vdW-DF2": 1.77, "RPBE": 2.16, "ωB97M-V on a cluster": 2.01}], "agreement": {"margin": 0.03, "all methods but RPBE and ωB97M-V on a cluster": {"on_each_member's_sign": {"agree": 2, "disagree": 0}, "on_each_pair's_order": {"agree": 1, "disagree": 0}}, "all methods": {"on_each_member's_sign": {"agree": 2, "disagree": 0}, "on_each_pair's_order": {"agree": 1, "disagree": 0}}, "HSE06-D3(BJ) against r²SCAN+rVV10": {"on_each_member's_sign": {"agree": 2, "disagree": 0}, "on_each_pair's_order": {"agree": 1, "disagree": 0}, "mean_difference": 0.19, "mean_absolute_difference_as_percent_of_the_mean_size": 9.7, "mean_absolute_difference_in_changes_between_members_as_percent_of_their_mean_size": 66.7}, "rev-vdW-DF2 against r²SCAN+rVV10": {"on_each_member's_sign": {"agree": 2, "disagree": 0}, "on_each_pair's_order": {"agree": 1, "disagree": 0}, "mean_difference": -0.09, "mean_absolute_difference_as_percent_of_the_mean_size": 4.6, "mean_absolute_difference_in_changes_between_members_as_percent_of_their_mean_size": 16.7}, "RPBE against r²SCAN+rVV10": {"on_each_member's_sign": {"agree": 2, "disagree": 0}, "on_each_pair's_order": {"agree": 1, "disagree": 0}, "mean_difference": 0.26, "mean_absolute_difference_as_percent_of_the_mean_size": 13.3, "mean_absolute_difference_in_changes_between_members_as_percent_of_their_mean_size": 50.0}, "ωB97M-V on a cluster against r²SCAN+rVV10": {"on_each_member's_sign": {"agree": 2, "disagree": 0}, "on_each_pair's_order": {"agree": 1, "disagree": 0}, "mean_difference": 0.23, "mean_absolute_difference_as_percent_of_the_mean_size": 11.7, "mean_absolute_difference_in_changes_between_members_as_percent_of_their_mean_size": 50.0}}}, {"quantity": "the largest rise on the whole way from the reactants to the products, any desorption included, in eV", "methods_and_checks": ["Plane-wave PAW DFT on slabs in VASP 6.6.1, with no zero-point terms. A learned potential proposed the structures, r²SCAN+rVV10 converged them, and any other method is a single point on those. Where 17 saddles from the same search were set against experiments, mostly for small molecules on silicon and metals, r²SCAN+rVV10's energy from the gas was off by 0.38 eV on average (70% of their mean size), and too low in 16. Against seven measured activation energies of eliminations from silanes, halodisilanes and germanes in the gas, r²SCAN+rVV10 with zero-point terms was off by 0.18 eV on average (8%), and missed our mark on the changes between like reactions (0.28 eV off, or about 100% of their mean size). On those molecules ωB97M-V (7%) and CCSD(T) (5%) met our marks. The highest step of one atom's removal didn't predict the measured activation energies of eight whole etches of Si and SiO₂, and missed our mark. Three of those, all by halogens or their atoms, had a stage for which no path to a stable product was found, and the other five were off by 0.8 eV on average (about 80%). These checks, and any counts of repeated searches, are from calculations in our DFT code, another code. The quickest 26 of 28 steps that were searched afresh in both codes had the same sort of outcome, though in one a search found only a part of the path. Their r²SCAN+rVV10 barriers and other energies differed by a mean 0.018 eV (under 2%), and by at most 0.05 eV but for two reaction energies (0.13 and 0.28 eV), whose searches probably found different products. The other 2 weren't compared. RPBE has no dispersion term, so can put a state that dispersion binds, as it does a large adsorbed molecule, far too high. The methods' agreement is therefore also counted without it. A value “on a cluster” is a hybrid's on the slab, corrected to the named method on a cluster that is cut from it, and so isn't independent of that hybrid's."], "members": [{"member": "HF", "r²SCAN+rVV10": 2.08, "HSE06-D3(BJ)": 2.35, "rev-vdW-DF2": 1.97, "RPBE": 2.28, "ωB97M-V on a cluster": 2.37}, {"member": "H₂O", "r²SCAN+rVV10": 1.84, "HSE06-D3(BJ)": 1.95, "rev-vdW-DF2": 1.77, "RPBE": 2.16, "ωB97M-V on a cluster": 2.01}], "agreement": {"margin": 0.03, "all methods but RPBE and ωB97M-V on a cluster": {"on_each_member's_sign": {"agree": 2, "disagree": 0}, "on_each_pair's_order": {"agree": 1, "disagree": 0}}, "all methods": {"on_each_member's_sign": {"agree": 2, "disagree": 0}, "on_each_pair's_order": {"agree": 1, "disagree": 0}}, "HSE06-D3(BJ) against r²SCAN+rVV10": {"on_each_member's_sign": {"agree": 2, "disagree": 0}, "on_each_pair's_order": {"agree": 1, "disagree": 0}, "mean_difference": 0.19, "mean_absolute_difference_as_percent_of_the_mean_size": 9.7, "mean_absolute_difference_in_changes_between_members_as_percent_of_their_mean_size": 66.7}, "rev-vdW-DF2 against r²SCAN+rVV10": {"on_each_member's_sign": {"agree": 2, "disagree": 0}, "on_each_pair's_order": {"agree": 1, "disagree": 0}, "mean_difference": -0.09, "mean_absolute_difference_as_percent_of_the_mean_size": 4.6, "mean_absolute_difference_in_changes_between_members_as_percent_of_their_mean_size": 16.7}, "RPBE against r²SCAN+rVV10": {"on_each_member's_sign": {"agree": 2, "disagree": 0}, "on_each_pair's_order": {"agree": 1, "disagree": 0}, "mean_difference": 0.26, "mean_absolute_difference_as_percent_of_the_mean_size": 13.3, "mean_absolute_difference_in_changes_between_members_as_percent_of_their_mean_size": 50.0}, "ωB97M-V on a cluster against r²SCAN+rVV10": {"on_each_member's_sign": {"agree": 2, "disagree": 0}, "on_each_pair's_order": {"agree": 1, "disagree": 0}, "mean_difference": 0.23, "mean_absolute_difference_as_percent_of_the_mean_size": 11.7, "mean_absolute_difference_in_changes_between_members_as_percent_of_their_mean_size": 50.0}}}, {"quantity": "the saddle's energy from the gas, in eV", "methods_and_checks": ["Plane-wave PAW DFT on slabs in VASP 6.6.1, with no zero-point terms. A learned potential proposed the structures, r²SCAN+rVV10 converged them, and any other method is a single point on those. Where 17 saddles from the same search were set against experiments, mostly for small molecules on silicon and metals, r²SCAN+rVV10's energy from the gas was off by 0.38 eV on average (70% of their mean size), and too low in 16. Against seven measured activation energies of eliminations from silanes, halodisilanes and germanes in the gas, r²SCAN+rVV10 with zero-point terms was off by 0.18 eV on average (8%), and missed our mark on the changes between like reactions (0.28 eV off, or about 100% of their mean size). On those molecules ωB97M-V (7%) and CCSD(T) (5%) met our marks. The highest step of one atom's removal didn't predict the measured activation energies of eight whole etches of Si and SiO₂, and missed our mark. Three of those, all by halogens or their atoms, had a stage for which no path to a stable product was found, and the other five were off by 0.8 eV on average (about 80%). These checks, and any counts of repeated searches, are from calculations in our DFT code, another code. The quickest 26 of 28 steps that were searched afresh in both codes had the same sort of outcome, though in one a search found only a part of the path. Their r²SCAN+rVV10 barriers and other energies differed by a mean 0.018 eV (under 2%), and by at most 0.05 eV but for two reaction energies (0.13 and 0.28 eV), whose searches probably found different products. The other 2 weren't compared. RPBE has no dispersion term, so can put a state that dispersion binds, as it does a large adsorbed molecule, far too high. The methods' agreement is therefore also counted without it. A value “on a cluster” is a hybrid's on the slab, corrected to the named method on a cluster that is cut from it, and so isn't independent of that hybrid's."], "members": [{"member": "HF", "r²SCAN+rVV10": 0.63, "HSE06-D3(BJ)": 1.02, "rev-vdW-DF2": 0.6, "RPBE": 1.68, "ωB97M-V on a cluster": 1.09}, {"member": "H₂O", "r²SCAN+rVV10": 0.66, "HSE06-D3(BJ)": 0.85, "rev-vdW-DF2": 0.67, "RPBE": 1.86, "ωB97M-V on a cluster": 0.94}], "agreement": {"margin": 0.03, "all methods but RPBE and ωB97M-V on a cluster": {"on_each_member's_sign": {"agree": 2, "disagree": 0}, "on_each_pair's_order": {"agree": 0, "disagree": 1}}, "all methods": {"on_each_member's_sign": {"agree": 2, "disagree": 0}, "on_each_pair's_order": {"agree": 0, "disagree": 1}}, "HSE06-D3(BJ) against r²SCAN+rVV10": {"on_each_member's_sign": {"agree": 2, "disagree": 0}, "on_each_pair's_order": {"agree": 0, "disagree": 0, "too_close_to_tell": 1}, "mean_difference": 0.29, "mean_absolute_difference_as_percent_of_the_mean_size": 45.0, "mean_absolute_difference_in_changes_between_members_as_percent_of_their_mean_size": 666.7}, "rev-vdW-DF2 against r²SCAN+rVV10": {"on_each_member's_sign": {"agree": 2, "disagree": 0}, "on_each_pair's_order": {"agree": 0, "disagree": 0, "too_close_to_tell": 1}, "mean_difference": -0.01, "mean_absolute_difference_as_percent_of_the_mean_size": 3.1, "mean_absolute_difference_in_changes_between_members_as_percent_of_their_mean_size": 133.3}, "RPBE against r²SCAN+rVV10": {"on_each_member's_sign": {"agree": 2, "disagree": 0}, "on_each_pair's_order": {"agree": 0, "disagree": 0, "too_close_to_tell": 1}, "mean_difference": 1.12, "mean_absolute_difference_as_percent_of_the_mean_size": 174.4, "mean_absolute_difference_in_changes_between_members_as_percent_of_their_mean_size": 500.0}, "ωB97M-V on a cluster against r²SCAN+rVV10": {"on_each_member's_sign": {"agree": 2, "disagree": 0}, "on_each_pair's_order": {"agree": 0, "disagree": 0, "too_close_to_tell": 1}, "mean_difference": 0.37, "mean_absolute_difference_as_percent_of_the_mean_size": 57.4, "mean_absolute_difference_in_changes_between_members_as_percent_of_their_mean_size": 600.0}}}, {"quantity": "the adsorption energy, in eV", "methods_and_checks": ["Plane-wave PAW DFT on slabs in VASP 6.6.1, with no zero-point terms. A learned potential proposed the structures, r²SCAN+rVV10 converged them, and any other method is a single point on those. Where 17 saddles from the same search were set against experiments, mostly for small molecules on silicon and metals, r²SCAN+rVV10's energy from the gas was off by 0.38 eV on average (70% of their mean size), and too low in 16. Against seven measured activation energies of eliminations from silanes, halodisilanes and germanes in the gas, r²SCAN+rVV10 with zero-point terms was off by 0.18 eV on average (8%), and missed our mark on the changes between like reactions (0.28 eV off, or about 100% of their mean size). On those molecules ωB97M-V (7%) and CCSD(T) (5%) met our marks. The highest step of one atom's removal didn't predict the measured activation energies of eight whole etches of Si and SiO₂, and missed our mark. Three of those, all by halogens or their atoms, had a stage for which no path to a stable product was found, and the other five were off by 0.8 eV on average (about 80%). These checks, and any counts of repeated searches, are from calculations in our DFT code, another code. The quickest 26 of 28 steps that were searched afresh in both codes had the same sort of outcome, though in one a search found only a part of the path. Their r²SCAN+rVV10 barriers and other energies differed by a mean 0.018 eV (under 2%), and by at most 0.05 eV but for two reaction energies (0.13 and 0.28 eV), whose searches probably found different products. The other 2 weren't compared. RPBE has no dispersion term, so can put a state that dispersion binds, as it does a large adsorbed molecule, far too high. The methods' agreement is therefore also counted without it. A value “on a cluster” is a hybrid's on the slab, corrected to the named method on a cluster that is cut from it, and so isn't independent of that hybrid's."], "members": [{"member": "HF", "r²SCAN+rVV10": -1.44, "HSE06-D3(BJ)": -1.33, "rev-vdW-DF2": -1.37, "RPBE": -0.59, "ωB97M-V on a cluster": -1.28}, {"member": "H₂O", "r²SCAN+rVV10": -1.17, "HSE06-D3(BJ)": -1.1, "rev-vdW-DF2": -1.1, "RPBE": -0.3, "ωB97M-V on a cluster": -1.07}], "agreement": {"margin": 0.03, "all methods but RPBE and ωB97M-V on a cluster": {"on_each_member's_sign": {"agree": 2, "disagree": 0}, "on_each_pair's_order": {"agree": 1, "disagree": 0}}, "all methods": {"on_each_member's_sign": {"agree": 2, "disagree": 0}, "on_each_pair's_order": {"agree": 1, "disagree": 0}}, "HSE06-D3(BJ) against r²SCAN+rVV10": {"on_each_member's_sign": {"agree": 2, "disagree": 0}, "on_each_pair's_order": {"agree": 1, "disagree": 0}, "mean_difference": 0.09, "mean_absolute_difference_as_percent_of_the_mean_size": 6.9, "mean_absolute_difference_in_changes_between_members_as_percent_of_their_mean_size": 14.8}, "rev-vdW-DF2 against r²SCAN+rVV10": {"on_each_member's_sign": {"agree": 2, "disagree": 0}, "on_each_pair's_order": {"agree": 1, "disagree": 0}, "mean_difference": 0.07, "mean_absolute_difference_as_percent_of_the_mean_size": 5.4, "mean_absolute_difference_in_changes_between_members_as_percent_of_their_mean_size": 0.0}, "RPBE against r²SCAN+rVV10": {"on_each_member's_sign": {"agree": 2, "disagree": 0}, "on_each_pair's_order": {"agree": 1, "disagree": 0}, "mean_difference": 0.86, "mean_absolute_difference_as_percent_of_the_mean_size": 65.9, "mean_absolute_difference_in_changes_between_members_as_percent_of_their_mean_size": 7.4}, "ωB97M-V on a cluster against r²SCAN+rVV10": {"on_each_member's_sign": {"agree": 2, "disagree": 0}, "on_each_pair's_order": {"agree": 1, "disagree": 0}, "mean_difference": 0.13, "mean_absolute_difference_as_percent_of_the_mean_size": 10.0, "mean_absolute_difference_in_changes_between_members_as_percent_of_their_mean_size": 22.2}}}, {"quantity": "the reaction energy, in eV", "methods_and_checks": ["Plane-wave PAW DFT on slabs in VASP 6.6.1, with no zero-point terms. A learned potential proposed the structures, r²SCAN+rVV10 converged them, and any other method is a single point on those. Where 17 saddles from the same search were set against experiments, mostly for small molecules on silicon and metals, r²SCAN+rVV10's energy from the gas was off by 0.38 eV on average (70% of their mean size), and too low in 16. Against seven measured activation energies of eliminations from silanes, halodisilanes and germanes in the gas, r²SCAN+rVV10 with zero-point terms was off by 0.18 eV on average (8%), and missed our mark on the changes between like reactions (0.28 eV off, or about 100% of their mean size). On those molecules ωB97M-V (7%) and CCSD(T) (5%) met our marks. The highest step of one atom's removal didn't predict the measured activation energies of eight whole etches of Si and SiO₂, and missed our mark. Three of those, all by halogens or their atoms, had a stage for which no path to a stable product was found, and the other five were off by 0.8 eV on average (about 80%). These checks, and any counts of repeated searches, are from calculations in our DFT code, another code. The quickest 26 of 28 steps that were searched afresh in both codes had the same sort of outcome, though in one a search found only a part of the path. Their r²SCAN+rVV10 barriers and other energies differed by a mean 0.018 eV (under 2%), and by at most 0.05 eV but for two reaction energies (0.13 and 0.28 eV), whose searches probably found different products. The other 2 weren't compared. RPBE has no dispersion term, so can put a state that dispersion binds, as it does a large adsorbed molecule, far too high. The methods' agreement is therefore also counted without it. A value “on a cluster” is a hybrid's on the slab, corrected to the named method on a cluster that is cut from it, and so isn't independent of that hybrid's."], "members": [{"member": "HF", "note": "It's to the lowest product found, which is at another bond or site than the path. The path's own is -0.78 eV in r²SCAN+rVV10.", "r²SCAN+rVV10": -0.95, "HSE06-D3(BJ)": -0.7, "rev-vdW-DF2": -0.81, "RPBE": -0.33}, {"member": "H₂O", "note": "It's to the lowest product found, which is at another bond or site than the path. The path's own is -0.39 eV in r²SCAN+rVV10.", "r²SCAN+rVV10": -0.53, "HSE06-D3(BJ)": -0.33, "rev-vdW-DF2": -0.43, "RPBE": 0.15}], "agreement": {"margin": 0.03, "all methods but RPBE": {"on_each_member's_sign": {"agree": 2, "disagree": 0}, "on_each_pair's_order": {"agree": 1, "disagree": 0}}, "all methods": {"on_each_member's_sign": {"agree": 1, "disagree": 1}, "on_each_pair's_order": {"agree": 1, "disagree": 0}}, "HSE06-D3(BJ) against r²SCAN+rVV10": {"on_each_member's_sign": {"agree": 2, "disagree": 0}, "on_each_pair's_order": {"agree": 1, "disagree": 0}, "mean_difference": 0.225, "mean_absolute_difference_as_percent_of_the_mean_size": 30.4, "mean_absolute_difference_in_changes_between_members_as_percent_of_their_mean_size": 11.9}, "rev-vdW-DF2 against r²SCAN+rVV10": {"on_each_member's_sign": {"agree": 2, "disagree": 0}, "on_each_pair's_order": {"agree": 1, "disagree": 0}, "mean_difference": 0.12, "mean_absolute_difference_as_percent_of_the_mean_size": 16.2, "mean_absolute_difference_in_changes_between_members_as_percent_of_their_mean_size": 9.5}, "RPBE against r²SCAN+rVV10": {"on_each_member's_sign": {"agree": 1, "disagree": 1}, "on_each_pair's_order": {"agree": 1, "disagree": 0}, "mean_difference": 0.65, "mean_absolute_difference_as_percent_of_the_mean_size": 87.8, "mean_absolute_difference_in_changes_between_members_as_percent_of_their_mean_size": 14.3}}}]}